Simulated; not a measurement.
{"formula": "Y2InGa3", "space_group": "Fmmm", "property": "relaxed structure and formation energy", "method": {"name": "r²SCAN", "program": "dft", "known_error": "On alloys and other crystals with few anions or none in our tests, it missed measured formation enthalpies by 0.05 eV per atom and volumes by 1.5% on average. Its competing phases and elements may have used any of our builds. Put on one zero, their energies agreed within 0.13 meV per atom in nine of ten, but about one magnetic run in fifty ended in another state."}, "notes": ["The hull is built from a list of measured and predicted phases of these elements, in the same method. Most of those were relaxed by a learned potential and then loosely by DFT, which in a few left the potential's cell as it was.", "In our tests the cohesive energies of 22 transition metals missed by 0.4 eV per atom on average, and a compound carries its elements' errors in proportion.", "The states at the Fermi level are averaged over about 0.1 eV.", "A label such as Y1 counts that element's sites, in the structure's order.", "The formation energy is relative to hcp Y (ferromagnetic in r²SCAN, unlike the real metal; the moments lower that metal by about 40 meV per Y atom), tetragonal In and α-Ga.", "Our list of phases has no other structure of this formula, so none was compared."], "caution": "Some of these results are doubtful; see the notes after them.", "values": {"formation_energy_eV_per_atom": -0.663, "energy_above_hull_meV_per_atom": 65, "cohesive_energy_eV_per_atom": 3.86, "band_gap_eV": 0.0, "states_at_fermi_level_per_eV_per_atom": 0.39, "unenhanced_sommerfeld_coefficient_mJ_per_K2_per_mol_of_atoms": 0.92, "density_g_per_cm3": 6.23, "volume_Å3_per_atom": 22.3, "magnetic_order": "none", "dimensions_of_bonding": 3, "is_polar": false, "nearest_neighbours_Å": {"Ga–Ga": 2.4, "In–Ga": 2.56, "Y–Ga": 3.17, "Y–In": 3.25}, "neighbours": {"Y1": "4 In at 3.25 Å and 8 Ga (4 at 3.27 and 4 at 3.28 Å)", "Y2": "10 Ga (4 at 3.17, 2 at 3.18 and 4 at 3.28 Å) and 2 In at 3.25 Å", "In": "3 Ga at 2.56 Å and 6 Y at 3.25 Å", "Ga1": "2 Ga at 2.41 Å, 1 In at 2.56 Å and 6 Y (2 at 3.18 and 4 at 3.27 Å)", "Ga2": "2 Ga at 2.40 and 2.41 Å, 1 In at 2.56 Å and 6 Y (2 at 3.17 and 4 at 3.28 Å)"}, "lowest_mixture_of_other_formulas": [{"formula": "YGa2", "space_group": "P6/mmm", "share_of_atoms": 0.625, "formation_energy_eV_per_atom": -0.773, "structure_is_from": "the Materials Project"}, {"formula": "Y2InGa2", "space_group": "P4/mbm", "share_of_atoms": 0.208, "formation_energy_eV_per_atom": -0.751, "structure_is_from": "OQMD"}, {"formula": "YIn3", "space_group": "Pm-3m", "share_of_atoms": 0.167, "formation_energy_eV_per_atom": -0.528, "structure_is_from": "the Materials Project"}], "energy_above_that_mixture_meV_per_atom": 65}, "structure": {"cell": {"a": 8.347, "b": 8.604, "c": 14.906}, "sites": [["Y", "8f", 0.25, 0.25, 0.25], ["Y", "8g", 0.2478, 0, 0], ["In", "8i", 0, 0, 0.3336], ["Ga", "8i", 0, 0, 0.1617], ["Ga", "16m", 0, 0.2425, 0.0807]], "relaxed_in": "r²SCAN", "before_relaxation": {"source": "a calculated one from the Alexandria database", "space_group": "Fmmm", "cell": {"a": 7.326, "b": 9.048, "c": 15.757}, "sites": [["Y", "8f", 0.25, 0.25, 0.25], ["Y", "8g", 0.2482, 0, 0], ["In", "8i", 0, 0, 0.3337], ["Ga", "8i", 0, 0, 0.1625], ["Ga", "16m", 0, 0.2436, 0.081]]}}, "notes_on_the_results": {"notes": ["DFT reaches this structure both by itself and after a learned potential has taken the relaxation's first steps. No distortion of lower symmetry was looked for, except any that an order of spins or orbitals brings, so the crystal may be unstable against one.", "The crystal's relaxation moved far from the starting structure.", "No lower state came from starting with parallel spins."]}, "run_times": {"relaxation_and_ground_state": ["The learned potential PET-MAD, first guess at the structure, which DFT may not use (12 atoms): 12 s on 4 vCPUs (AMD EPYC).", "r²SCAN single point, 5 runs (12 atoms): from 10 s (128 k-points, light settings) to 53 s (128 k-points, spin-polarised, light settings) on 4 vCPUs (Intel Xeon), summing to 2.1 min.", "r²SCAN single point (12 atoms, 360 k-points): 8 s on 16 vCPUs (AMD EPYC).", "r²SCAN relaxation, 3 runs (12 atoms): from 5 s (75 k-points, 4 steps) to 14 s (360 k-points, 4 steps) on 16 vCPUs (AMD EPYC), summing to 29 s.", "r²SCAN relaxation (12 atoms, 63 k-points, 10 steps): 26 s on 4 vCPUs (Intel Xeon).", "r²SCAN single point with band energies (12 atoms, 192 k-points, bands at 160 k-points): 14 s on 16 vCPUs (AMD EPYC).", "Together these used 25 vCPU-minutes."]}}